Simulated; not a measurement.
{"fragment": "SiHCl3", "formula": "SiHCl3", "covered_by": "iPr-dad*, 1 in the cell, or 0.6 a nm²", "abbreviations": {"iPr-dad": "1,4-diisopropyl-1,4-diazabutadiene, C8H16N2"}, "face": "CoSi(100)", "about": "Part of a network of reactions for the thermal atomic layer deposition of CoSi on itself. The slab was cut from the crystal at rev-vdW-DF2's lattice (a = 4.419 Å), and is 7.5 Å thick, with its lowest 50% of atoms held and Co and Si outermost. In rev-vdW-DF2 it had the lowest surface energy, by only 1 to 3%, of 29 endings of 6 low-index faces that aren't polar, each in its smallest cell, at chemical potentials midway between those of the film's equilibria with its two neighbouring solids. In rev-vdW-DF2's tests of this slab with Cl, CO and an adatom, a finer k-mesh than the energies' moved an energy of adsorption by up to 0.008 eV (0.5%), a wider cell (where the site was the same) by 0.005 eV (0.3%), and more held layers by 0.01 eV (0.7%), where the percentages are of those energies' mean size. The clean slab has no moment in rev-vdW-DF2, but r²SCAN+rVV10 has a magnetic state that is 20 meV an atom lower, which isn't used.", "method": "Plane-wave PAW DFT in our DFT code. rev-vdW-DF2 made the structures and vibrations, from starts that learned potentials proposed, and r²SCAN+rVV10, optB88-vdW and RPBE are single points on those structures. optB88-vdW is close kin to rev-vdW-DF2, so their agreement shows little. RPBE has no dispersion, so it binds large fragments too weakly, to the slab and to each other. A star marks what is adsorbed. Energies are electronic, with no zero-point energy unless they say so. PET-MAD ran with D3 dispersion. The slab is Co64Si64, with its lowest 64 atoms held, in a cell of 1.56 nm² by 27.5 Å, with a dipole correction. Its k-mesh is 2×2 shifted for structures and 2×2 shifted for energies, which are extrapolated from a Gaussian smearing of 0.2 eV. Each energy had a search for lower electronic states. rev-vdW-DF2's also tested for a magnet, and the other methods have spin only where it found one. In a bond or a structure the slab's atoms are marked (s) and the layer's (l), and z is from the slab's highest atom under the layer alone. Atoms count as bonded within 1.22 times the sum of their covalent radii plus 0.1 Å, and hollows of different stacking aren't told apart. Wavenumbers are with the slab held still, so by the reduced mass the stretch of a bond to one of its atoms is too low, by up to about half where that atom is much the lighter. The layer is held still too, so the stretch of a heavy atom's bond to one of its light atoms can be several times too low. The layer's copies are spectators, and whatever the equation names is added to them. Every structure has that same count, which stay whole on the slab but are arranged anew, and its energy is taken against the layer alone, as its own search arranged it, which needn't be the lowest way. What is added can squeeze the spectators into the rest of a small cell, which can cost more than on a wide face at this coverage. Only a metal atom that is added, bare or in a complex, may bond to spectators, and not if one of its ligands is their like. Any other bond to one counts as another species, and so as another step. Whether such a layer would form, or last at a process's temperature, isn't tested here.", "the_layer_alone_in_rev-vdW-DF2": {"copies_by_their_bonds": {"C to 1 Co; C to 1 Co and 1 Si; N to 1 Co and 1 Si; N to 1 Si": 1}}, "known_errors": ["Against 9 binding energies of H, O and small molecules on Ru, Rh and Ir, derived from measurements, the mean absolute error was 0.33 eV (29% of the mean size) in rev-vdW-DF2, 0.49 (43%) in r²SCAN+rVV10, 0.33 (29%) in optB88-vdW and 0.29 (25%) in RPBE. In rev-vdW-DF2, all of them were too strong. RPBE's error is mostly that of NH₃ and two alkanes, which it binds too weakly or not at all. In rev-vdW-DF2, 7 differences between them of over 0.2 eV (0.61 on average) were 25% off, and 100% had the right sign. So rev-vdW-DF2 missed our pass mark (0.2 eV and 25%, with differences under 50% off and 85% right in sign). Trends between faces are barely tested. No measured case had a halogen, a precursor or a large ligand, or was on Mo or a compound.", "That check is of clean faces. Among spectators only two values were checked, water's binding among O on Ru and CO's barrier to burning among O on Rh (with 0.44 of a layer, against the measured 0.5), and the mean absolute error was 0.18 eV (20% of the mean size) in rev-vdW-DF2, 0.33 (37%) in r²SCAN+rVV10, 0.18 (21%) in optB88-vdW and 0.27 (30%) in RPBE. These are too few for a pass.", "A lower arrangement may exist. A fragment that is no step's reactant has seldom had such a start.", "Of 161 random states and tops on covered faces, a search twice as long from another seed found one lower by over 0.1 eV for 29 (18%), by 1.12 eV at most, and only a higher one for 25. It found one for 1 of the 2 that had none.", "In 14 random cases with no spin in the narrower cells, VASP's r²SCAN+rVV10 gave the saddles' heights over their two ends within 0.008 eV of this program's on average (1.0% of their mean size), and 0.04 eV at worst."], "search": "The learned potential PET-MAD relaxed 56 starts, and then 32 changes to the lowest. The starts brought the free molecule down onto the layer or into a hole in it, or took its poses from the clean face, so a lower form may lie behind a barrier. Some were set aside, as it broke up (2 starts). Another learned potential relaxed the lowest again. DFT relaxed 2 of the proposed structures.", "reaction": "SiHCl3(g) → SiHCl3*", "its_energy_eV": {"covered": {"rev-vdW-DF2": -1.82, "r²SCAN+rVV10": -2.03, "optB88-vdW": -1.82, "RPBE": -0.58, "range": "1.45 eV, 93% of their mean size (0.21 eV without RPBE)", "signs": "agree"}}, "entrance": "PET-MAD pressed the molecule through the layer onto the slab and lifted it off in several ways, and DFT relaxed only the highest point of the lowest one or two, with the height of its centre held and springs that keep its bonds from stretching far, which can raise it. A point whose layer then moved by over 0.8 Å is passed over, so the easiest way in may be lower. It lay 6.4 Å from the slab, and at -0.16 eV against the free molecule in rev-vdW-DF2. So no clear barrier over the gas was seen, but the potential may hide one further in. The layer moved by up to 0.3 Å in that relaxation, so a point further in may lie higher.", "in_rev-vdW-DF2": {"bonded": "Si to 1 Co; H to 1 Co; Cl to 1 Co", "bonds_to_the_slab_Å": {"Si2–Co(s)": [2.19], "H3–Co(s)": [1.51], "Cl4–Co(s)": [2.36]}, "own_bonds_Å": {"Cl1–Si2": 2.12, "Si2–H3": 1.88, "Si2–Cl4": 2.27, "Si2–Cl5": 2.1}, "bader_charge_e": -0.38, "bader_charges_e": {"Cl1": -0.73, "Si2": 1.98, "H3": -0.24, "Cl4": -0.65, "Cl5": -0.74}, "work_function_eV": {"the_layer_alone": 3.91, "with_it": 4.35}, "moment_of_the_cell_μB": {"the_layer_alone": 0.19, "with_it": 0.27}, "wavenumbers_cm-1": "35 61 76 123 124 168 184 198 251 330 463 487 523 696 1876", "to_the_nearest_spectators_Å": ["H3–H(l) 2.02"], "structure_Å": "Cl1 0.00 0.00 3.15; Si2 1.13 -1.40 2.03; H3 2.28 -0.05 1.41; Cl4 -0.40 -3.07 2.15; Cl5 2.46 -2.17 3.46; Co(s) 1.89 -0.70 0.10; Co(s) -1.14 -3.72 0.00; H(l) 4.17 -0.15 2.13"}, "notes": ["So that value says nothing of the layer's effect, and isn't given."], "doubts": ["Some of these results are doubtful; see the notes after them."], "notes_on_the_results": {"doubts": ["SiHCl3* has a moment, but r²SCAN+rVV10 would make the whole slab a magnet. So that method ran without spin, and its energy includes rev-vdW-DF2's change with spin, of -0.00 eV.", "The layer alone has a moment, but r²SCAN+rVV10 would make the whole slab a magnet. So that method ran without spin, and its energy includes rev-vdW-DF2's change with spin, of -0.00 eV."]}, "run_times": ["a search for a fragment's layers with the learned potential PET-MAD (284 atoms): 8,229 s on 16 vCPUs (AMD EPYC).", "anneals by molecular dynamics, and relaxations with a learned potential, and not DFT (154 atoms): 117 s on one shared H100.", "relaxations with a learned potential, and not DFT, 2 runs (154 to 159 atoms): 1 to 3 s each on one shared H100.", "rev-vdW-DF2 relaxation of a slab in our DFT code, 7 runs (154 to 159 atoms): 309 to 691 s each on 16 vCPUs (AMD EPYC, Intel Xeon).", "rev-vdW-DF2 single point on a slab in our DFT code, with a search for lower electronic states, 7 runs (154 to 159 atoms): 72 to 3,393 s each on 16 vCPUs (AMD EPYC, Intel Xeon).", "a search for a fragment's poses with the learned potential PET-MAD (133 atoms): 1,006 s on 16 vCPUs (AMD EPYC).", "a search for a fragment's poses among spectators with the learned potential PET-MAD (159 atoms): 1,550 s on 16 vCPUs (Intel Xeon).", "r²SCAN+rVV10 single point on a slab in our DFT code, with a search for lower electronic states, 4 runs (154 to 159 atoms): 264 to 705 s each on 16 vCPUs (AMD EPYC, Intel Xeon).", "optB88-vdW single point on a slab in our DFT code, with a search for lower electronic states, 4 runs (154 to 159 atoms): 93 to 1,454 s each on 16 vCPUs (AMD EPYC, Intel Xeon).", "RPBE single point on a slab in our DFT code, with a search for lower electronic states, 4 runs (154 to 159 atoms): 60 to 1,697 s each on 16 vCPUs (AMD EPYC).", "rev-vdW-DF2 force constants of an adsorbate by finite differences in our DFT code (159 atoms): 913 s on 16 vCPUs (AMD EPYC).", "rev-vdW-DF2 relaxation with a molecule's height held in our DFT code, with the learned potential PET-MAD choosing the steps, 2 runs (159 atoms): 336 to 341 s each on 16 vCPUs (AMD EPYC)."]}